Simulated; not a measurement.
{"formula": "La3MgIr2", "space_group": "Ibam", "property": "optical response and colour of a metal", "method": {"name": "r²SCAN", "program": "dft", "known_error": "In our tests on 21 metals, its reflectance near 633 nm missed the measured one by 4 percentage points in the median, but by 19 to 28 in copper, TiN and AuAl₂, and in an earlier test by 38 in VN."}, "notes": ["The spectrum is that of independent particles, without local fields or spin–orbit coupling. The free electrons' damping isn't calculated, but taken as 0.1 eV. The transitions between bands are smeared by 0.1 eV, and their lifetimes, which would smooth peaks and dips, are left out.", "A reflectance is a flat surface's at normal incidence, and the colour is that of its mirror reflection in daylight. They and ε are means over polarisations. The film is free-standing and has that mean ε, and the sunlight is AM1.5G. The sphere is far smaller than the wavelength, and a value for a range is a mean over photon energy. The dip is the lowest clear local minimum from 390 to 750 nm, and its place is only rough.", "r²SCAN misplaces the f levels of La, so the transitions from or to them are unreliable.", "The lowest plasmon is taken as the first energy at which ε₁ rises through zero with an ε₂ under 2, or under 5 if that zero is sharp. The strongest peak of energy loss can lie far higher. Over 8 eV ε₁ often grazes zero, so the plasmon can be many eV wide, and another zero could have counted. Its energy hasn't been tested against measurement."], "values": {"unscreened_plasma_energy_of_free_electrons_eV": 2.59, "least_unscreened_plasma_energy_over_polarisations_eV": 2.16, "polarisation_of_plasmon_and_onset": "along c", "lowest_plasmon_eV": 11.99, "interband_onset_eV": null, "reflectance_percent": {"450 nm": 38, "550 nm": 40, "633 nm": 51, "650 nm": 53}, "permittivity_at_633_nm": {"ε1": -3.0, "ε2": 11}, "dip_in_reflectance": {"wavelength_nm": 510, "reflectance_percent": 37}, "interband_ε2": {"0.5 eV": 53, "0.75 eV": 43, "1 eV": 35, "1.25 eV": 29, "1.5 eV": 26, "2 eV": 10, "3 eV": 11, "5 eV": 9.5}, "plasmonic_quality_−ε1/ε2_at_633_nm": 0.27, "colour_CIELAB": {"L*": 70, "a*": 6, "b*": 4, "C*": 8}, "sunlight_absorbed_by_an_opaque_piece_percent": 47, "daylight_through_a_10_nm_film_percent": 41, "width_of_hyperbolic_range_eV": 0.0, "absorption_of_a_small_sphere_in_water_um2_per_um3": {"400 to 700 nm": 19, "700 to 1350 nm": 5.7}, "mean_interband_ε2_from_800_to_2500_nm": 37}, "structure": {"cell": {"a": 6.814, "b": 13.581, "c": 7.312}, "sites": [["La", "4a", 0, 0, 0.25], ["La", "8g", 0, 0.2771, 0.25], ["Mg", "4d", 0.5, 0, 0], ["Ir", "8j", 0.2176, 0.136, 0]], "relaxed_in": "r²SCAN", "starting_structure": "a calculated one from the Alexandria database"}, "ground_state": {"method": "r²SCAN", "program": "dft", "energy_above_hull_meV_per_atom": 7, "magnetic_order": "none"}, "notes_on_the_results": {"notes": ["The free electrons' plasma energy is 2.59 eV (2.2 along a, 2.5 along b and 3.0 along c). The plasmon is given for light polarised along c, where the crystal conducts best. That polarisation's ε₁ first rises through zero at 0.55 eV, but with an ε₂ of 41 that is too damped to count as a plasmon. The lowest zero that is sharp, or has little loss, is the plasmon at 11.99 eV.", "Up to 8 eV, the mean ε₂ of the transitions between bands has a local peak of 13 at 3.9 eV. For light polarised along c, the ε₂ of the transitions between bands is already over 1 at 0.3 eV, the lowest energy that is looked at, so no onset is given. A clear window, in which it stays under 1 just above the plasmon, is looked for only where the plasmon lies under 5 eV.", "At 633 nm, depending on the polarisation, it reflects 52% along a, 49% along b and 50% along c, a contrast of 3 points.", "The absorption of a small sphere of it in water has no strong, clear peak between 0.5 and 5 eV, but rises to 56 μm² per μm³ by 5 eV. The sphere's plasmon needs ε₁ near −3.5 and a small ε₂.", "From 0.60 eV to 1.34 eV, ε₁ is negative for one polarisation and positive for another, and that is the widest of several such stretches. But to count as hyperbolic it has to be larger in size than ε₂ in both, and no such range is 0.05 eV wide. Within that stretch it comes nearest at 0.94 eV, where ε is −6.2 + 43i along a, −0.86 + 34i along b and 5.6 + 40i along c."]}, "run_times": {"this_property": ["r²SCAN single point with independent-particle optics (12 atoms, 200 k-points, 100-point k-mesh for the optics, 263 bands, k·p interpolation between the k-points): 3.5 min on 4 vCPUs (AMD EPYC)."]}}